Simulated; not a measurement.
{"material": "amorphous Sb₅₇In₁₁Te₁₈Se₁₄", "family": "selector and phase-change alloys", "design": {"base": "Sb", "second": "In", "second_percent": 11, "third": "Se", "third_percent": 14, "fourth": "Te", "fourth_percent": 18}, "nominal_atomic_percent": {"In": 11.0, "Sb": 57.0, "Se": 14.0, "Te": 18.0}, "method": "One cell of this glass, which learned potentials quenched from the melt and DFT then relaxed. One cell's values scatter about the glass's. The melts were cooled under a load, which was chosen to bring six trial glasses near their measured densities. So fast a quench leaves more disorder than a real glass has, and the composition may really crystallise or unmix. The cells were relaxed in r²SCAN+rVV10 at one k-point, without spin, first by VASP and then more tightly by our DFT code, which moved this cell's atoms by up to 0.04 Å. The density, the neighbours, the spectrum and HSE06's levels are our DFT code's, of the cells as it left them. The moduli, the formation energy and any dielectric constant are VASP's, of the cells as VASP had left them. A cell counts as relaxed if no force is over 0.15 eV/Å. A learned potential proposes how the ions follow a strain or a field, and directions in which it slides are pinned. That can leave one cell's modulus a fifth too high. The moduli are Voigt's averages, an upper bound. Neighbours are counted within 0.4 Å of the sum of their covalent radii but not across four-membered rings, and their means are over the atoms. The mean bond length averages each kind of bond's median. The formation energy is from the elements' crystals and molecules, whose runs had their own cutoff and k-meshes, with no correction. The electrons' responses are plain r²SCAN's. The spectrum is our DFT code's, of independent electrons on a 2×2×2 mesh, with the empty bands raised by HSE06's shift. Tauc's line is fitted where α is 100,000 to 400,000 per cm. The index is at 1550 nm, from that spectrum alone. The index leaves out the defects' absorption, below the Tauc gap or under 0.25 eV in r²SCAN. A nearly gapless cell's index can be a fifth from the others'. In plain r²SCAN this cell's gap is 0.28 eV at Γ, but it has none on the spectrum's mesh, so a gap at Γ overstates its band gap.", "check_against_measurements": {"summary": "Against measurements on chalcogenide films and glasses, this method's mean error, and its root-mean-square error in a change, were: density 3% low and 4% (32 cases, and 1 with no value); Young's modulus 14% low and 20% (32 cases); index 7% high and 11% (18 cases); dielectric constant κ 4% high and 24% (8 cases, and 2 with no value); Tauc gap 22% low and 29% (27 cases). Over amorphous materials of all sorts, they were 1% high and 2% for 50 bond lengths, and 1% high and 13% for 53 coordination numbers. Between like materials the Tauc gap did no better than predicting no change. There were too few cases to judge dielectric constant κ. No formation energy or thermal conductivity was compared. The check didn't have our DFT code's relaxation, spectra and levels, so the errors with those are untested.", "properties": {"density": {"bar": "met", "least_change_taken_as_resolved": "10%"}, "Young's modulus": {"bar": "missed, with an error in a change of 20%, against a bar of 13% and 44% for predicting no change", "least_change_taken_as_resolved": "22%"}, "refractive index": {"bar": "missed, with an error in a change of 11%, against a bar of 3.5% and 22% for predicting no change", "least_change_taken_as_resolved": "13%"}, "mean bond length": {"bar": "missed, with an error in a change of 2.7% among films, against a bar of 2% and 22% for predicting no change", "least_change_taken_as_resolved": "4%"}, "mean coordination number": {"bar": "missed, with an error in a change of 13% (15% among films), against a bar of 10% and 69% for predicting no change", "least_change_taken_as_resolved": "17%"}}, "failed": {"Tauc gap, between like materials": "an error in a change of 29%, against a bar of 9% and 24% for predicting no change"}}, "atoms_in_the_cell": {"In": 11, "Sb": 57, "Se": 14, "Te": 18}, "density_g_per_cm3": 6.136, "youngs_modulus_gpa": null, "mean_coordination": 3.26, "mean_bond_length_angstrom": 2.865, "formation_energy_ev_per_atom": -0.06, "refractive_index": 5.579, "bulk_modulus_gpa": null, "shear_modulus_gpa": null, "hse06_gap_between_levels_at_gamma_ev": 0.365, "failures": ["It gave no response to a field. As VASP had left it, its gap in r²SCAN is under 0.25 eV, which is too narrow for a finite field."], "structure_from_the_learned_potential": {"cubic_cell_side_angstrom": 14.575, "positions_angstrom": {"In": [[5.739, 3.213, 8.677], [0.288, 5.867, 7.505], [13.23, 1.41, 5.665], [8.376, 8.322, 4.208], [14.13, 4.713, 2.499], [4.26, 12.184, 2.184], [5.65, 5.823, 2.018], [14.462, 8.623, 3.388], [11.816, 6.46, 5.192], [2.273, 0.639, 8.08], [11.315, 12.885, 7.39]], "Sb": [[11.115, 2.281, 0.812], [1.967, 13.566, 14.048], [0.637, 10.206, 9.321], [10.864, 9.524, 13.953], [5.716, 9.795, 6.633], [12.894, 0.593, 9.897], [4.646, 10.938, 9.063], [6.472, 10.711, 3.405], [6.461, 13.168, 8.859], [3.941, 3.862, 6.358], [6.945, 2.697, 3.993], [0.136, 6.143, 12.245], [13.618, 12.634, 4.276], [8.286, 9.82, 10.27], [8.851, 7.786, 7.347], [5.41, 12.189, 13.1], [11.608, 7.279, 1.105], [10.714, 12.495, 4.642], [5.87, 8.283, 10.514], [0.748, 1.017, 2.042], [7.589, 0.142, 2.694], [10.643, 6.121, 8.912], [10.506, 7.6, 11.366], [8.943, 0.633, 14.337], [12.68, 14.573, 1.786], [4.644, 0.945, 10.24], [8.126, 11.11, 7.601], [6.076, 7.153, 7.875], [13.54, 10.093, 13.083], [14.006, 14.016, 7.492], [12.296, 3.504, 10.019], [12.975, 2.318, 13.186], [8.968, 4.384, 13.976], [2.511, 10.445, 5.726], [13.38, 8.28, 10.891], [3.296, 6.261, 4.781], [3.333, 1.524, 14.035], [8.37, 4.178, 9.517], [7.12, 12.976, 5.014], [7.72, 12.419, 11.386], [2.555, 2.55, 11.431], [7.602, 8.521, 13.905], [5.835, 0.472, 12.944], [13.485, 12.101, 10.915], [13.536, 14.078, 13.629], [10.529, 13.111, 13.227], [5.246, 4.449, 12.441], [4.555, 14.258, 5.909], [2.812, 7.209, 11.088], [3.137, 12.845, 11.477], [9.597, 2.621, 7.295], [10.677, 11.717, 1.193], [2.367, 10.389, 1.018], [7.547, 6.259, 12.03], [0.613, 3.277, 0.231], [4.124, 2.036, 4.082], [3.284, 6.129, 13.743]], "Se": [[0.149, 6.207, 4.7], [12.653, 7.48, 7.555], [9.196, 5.85, 5.632], [0.976, 0.595, 10.609], [14.311, 7.199, 1.092], [0.102, 4.606, 10.109], [2.421, 12.025, 8.138], [5.207, 14.567, 1.655], [4.182, 5.096, 10.045], [2.602, 8.944, 3.264], [5.956, 6.486, 4.525], [1.632, 3.41, 7.369], [0.549, 2.454, 4.192], [3.191, 4.861, 2.583]], "Te": [[7.819, 11.594, 1.049], [9.948, 0.319, 8.949], [7.048, 1.448, 6.592], [11.42, 4.402, 3.247], [2.087, 10.1, 11.781], [14.23, 11.24, 1.804], [11.674, 5.531, 13.058], [8.494, 6.957, 1.488], [2.35, 7.854, 7.829], [12.484, 3.737, 7.113], [10.686, 0.763, 4.47], [11.464, 8.911, 3.681], [9.009, 2.44, 11.853], [14.222, 10.29, 5.901], [6.439, 3.442, 0.71], [2.479, 13.012, 4.323], [11.386, 10.957, 9.442], [4.882, 8.161, 0.374]]}}, "structure_relaxed_by_dft": {"cubic_cell_side_angstrom": 14.644, "positions_angstrom": {"In": [[5.837, 3.142, 8.595], [0.278, 5.886, 7.513], [13.414, 1.436, 5.715], [8.212, 8.277, 4.325], [14.289, 4.844, 2.448], [4.29, 12.231, 2.347], [5.524, 5.804, 1.918], [14.465, 8.716, 3.41], [11.851, 6.501, 5.151], [2.261, 0.588, 8.217], [11.377, 12.979, 7.443]], "Sb": [[11.188, 2.284, 0.768], [1.946, 13.498, 14.141], [0.546, 10.126, 9.477], [10.806, 9.547, 13.966], [5.709, 9.758, 6.747], [12.934, 0.637, 10.002], [4.637, 11.009, 9.141], [6.54, 10.726, 3.343], [6.509, 13.187, 8.887], [4.024, 3.845, 6.326], [7.053, 2.629, 3.883], [0.194, 6.138, 12.214], [13.767, 12.751, 4.303], [8.352, 9.849, 10.275], [9.014, 7.893, 7.318], [5.47, 12.155, 13.177], [11.635, 7.336, 1.068], [10.798, 12.704, 4.669], [6.004, 8.227, 10.559], [0.818, 1.103, 2.096], [7.738, 0.048, 2.633], [10.743, 6.187, 8.926], [10.373, 7.637, 11.352], [8.927, 0.724, 14.434], [12.797, 0.095, 1.858], [4.669, 0.945, 10.149], [8.105, 11.155, 7.488], [6.322, 7.088, 7.97], [13.539, 10.065, 13.128], [14.073, 14.134, 7.616], [12.372, 3.549, 9.997], [13.1, 2.352, 13.241], [9.019, 4.354, 14.014], [2.489, 10.558, 5.855], [13.335, 8.264, 10.921], [3.314, 6.288, 4.809], [3.404, 1.317, 14.123], [8.334, 4.392, 9.503], [7.197, 12.968, 5.028], [7.781, 12.438, 11.411], [2.637, 2.505, 11.546], [7.664, 8.614, 14.063], [5.829, 0.326, 12.837], [13.526, 12.165, 11.072], [13.537, 14.169, 13.751], [10.586, 13.283, 13.427], [5.231, 4.452, 12.449], [4.656, 14.409, 5.962], [2.804, 7.136, 11.151], [3.124, 12.731, 11.635], [9.674, 2.791, 7.275], [10.761, 11.692, 1.21], [2.342, 10.537, 1.136], [7.552, 6.299, 12.216], [0.656, 3.299, 0.211], [4.235, 1.966, 4.063], [3.231, 6.061, 13.775]], "Se": [[0.068, 6.295, 4.71], [12.733, 7.572, 7.525], [9.285, 5.82, 5.694], [1.007, 0.592, 10.724], [14.36, 7.34, 1.072], [0.133, 4.584, 10.109], [2.443, 12.117, 8.222], [5.313, 14.559, 1.686], [4.226, 5.137, 10.025], [2.551, 9.036, 3.377], [5.936, 6.318, 4.439], [1.78, 3.363, 7.468], [0.617, 2.54, 4.24], [2.994, 5.005, 2.607]], "Te": [[7.919, 11.656, 1.026], [10.056, 0.449, 8.9], [7.23, 1.415, 6.555], [11.543, 4.402, 3.171], [1.99, 10.076, 11.943], [14.306, 11.343, 1.85], [11.561, 5.57, 13.073], [8.48, 7.038, 1.594], [2.224, 7.971, 7.942], [12.636, 3.754, 7.146], [10.868, 0.91, 4.466], [11.479, 8.944, 3.649], [8.902, 2.582, 11.796], [14.259, 10.392, 5.947], [6.341, 3.418, 0.716], [2.527, 13.143, 4.439], [11.299, 11.2, 9.637], [4.834, 8.118, 0.32]]}}, "structure_as_vasp_had_left_it": {"cubic_cell_side_angstrom": 14.651, "positions_angstrom": {"In": [[5.825, 3.148, 8.606], [0.289, 5.88, 7.527], [13.426, 1.439, 5.712], [8.206, 8.254, 4.34], [14.337, 4.841, 2.453], [4.295, 12.221, 2.355], [5.532, 5.832, 1.907], [14.464, 8.733, 3.419], [11.862, 6.488, 5.162], [2.278, 0.576, 8.213], [11.372, 12.996, 7.446]], "Sb": [[11.187, 2.296, 0.766], [1.946, 13.487, 14.143], [0.533, 10.131, 9.48], [10.814, 9.546, 13.981], [5.711, 9.755, 6.742], [12.944, 0.637, 10.005], [4.649, 11.018, 9.146], [6.556, 10.723, 3.363], [6.532, 13.196, 8.887], [4.018, 3.861, 6.318], [7.06, 2.645, 3.87], [0.186, 6.156, 12.228], [13.771, 12.765, 4.309], [8.359, 9.844, 10.274], [9.016, 7.881, 7.32], [5.479, 12.135, 13.193], [11.65, 7.323, 1.077], [10.788, 12.715, 4.665], [5.993, 8.228, 10.565], [0.827, 1.102, 2.083], [7.747, 0.05, 2.628], [10.757, 6.179, 8.939], [10.358, 7.644, 11.364], [8.919, 0.723, 14.435], [12.799, 0.102, 1.867], [4.681, 0.918, 10.157], [8.119, 11.147, 7.484], [6.316, 7.071, 7.974], [13.552, 10.073, 13.132], [14.087, 14.134, 7.615], [12.382, 3.557, 10.019], [13.102, 2.349, 13.235], [9.011, 4.356, 14.029], [2.491, 10.572, 5.866], [13.326, 8.275, 10.915], [3.286, 6.309, 4.798], [3.407, 1.307, 14.134], [8.333, 4.409, 9.514], [7.216, 12.981, 5.036], [7.797, 12.44, 11.422], [2.649, 2.494, 11.549], [7.689, 8.642, 14.07], [5.846, 0.307, 12.851], [13.523, 12.186, 11.075], [13.538, 14.17, 13.761], [10.587, 13.278, 13.436], [5.213, 4.453, 12.454], [4.663, 14.43, 5.958], [2.803, 7.153, 11.148], [3.144, 12.735, 11.63], [9.681, 2.812, 7.272], [10.779, 11.696, 1.226], [2.344, 10.527, 1.127], [7.549, 6.306, 12.224], [0.667, 3.3, 0.184], [4.234, 1.977, 4.048], [3.214, 6.076, 13.784]], "Se": [[0.071, 6.304, 4.725], [12.742, 7.574, 7.541], [9.286, 5.79, 5.706], [1.011, 0.575, 10.729], [14.371, 7.346, 1.074], [0.144, 4.583, 10.13], [2.455, 12.129, 8.225], [5.319, 14.565, 1.687], [4.218, 5.134, 10.023], [2.554, 9.043, 3.386], [5.921, 6.317, 4.451], [1.773, 3.36, 7.465], [0.632, 2.55, 4.228], [2.981, 5.017, 2.592]], "Te": [[7.929, 11.656, 1.034], [10.056, 0.463, 8.911], [7.233, 1.431, 6.544], [11.568, 4.395, 3.162], [1.981, 10.073, 11.95], [14.311, 11.354, 1.851], [11.567, 5.575, 13.087], [8.478, 7.033, 1.592], [2.232, 7.987, 7.944], [12.641, 3.759, 7.154], [10.863, 0.919, 4.466], [11.476, 8.944, 3.662], [8.9, 2.584, 11.801], [14.258, 10.403, 5.962], [6.332, 3.421, 0.705], [2.521, 13.16, 4.439], [11.291, 11.206, 9.647], [4.832, 8.145, 0.302]]}}, "notes_on_the_results": {"why_null": "Values of youngs_modulus_gpa, bulk_modulus_gpa and shear_modulus_gpa that aren't known to be sound are left out."}, "run_times": ["melt and quench on a learned NEP in LAMMPS, and an anneal on PET-MAD-S 1.6, 6 runs (100 atoms): 840 to 1,375 s each on 4 vCPUs (AMD EPYC).", "r²SCAN+rVV10 relaxation in our DFT code, 6 runs (100 atoms): 105 to 167 s each on 8 vCPUs (AMD EPYC).", "r²SCAN optical spectrum and HSE06 levels in our DFT code, 6 runs (100 atoms): 129 to 214 s each on 16 vCPUs (AMD EPYC, Intel Xeon)."]}